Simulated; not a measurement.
{"formula": "V2P4S13", "space_group": "P-1", "property": "effective masses", "method": {"name": "r²SCAN+rVV10 without spin–orbit coupling or phonons, as the bare bands' conductivity masses, averaged over each edge's carriers at 300 K", "program": "The DFT code and BoltzTraP2 26.3.1", "known_error": "We have no test on magnets or on bands as narrow as its electrons' and holes', whose masses depend strongly on the functional, and whose real carriers often hop as small polarons."}, "notes": ["A carrier's mass is the harmonic mean over directions.", "The distance to the next band is the least at one k-point, among the states within 0.1 eV of the edge.", "A density-of-states mass is that of one band with both spins which would hold as many carriers.", "The moments are held in their order, which a real crystal may have lost at 300 K. Another order, even of nearly the same energy, can halve or double a heavy mass.", "Values are capped at 50 mₑ. A heavier mass is only rough, and the interpolation's noise can make it far too light.", "Coordinates of k are in the reciprocal axes of the conventional cell.", "The remaining notes are on the crystal's structure and ground state.", "Without a U, the gap in r²SCAN+rVV10 of a compound with moments on an open d shell can be several times too narrow.", "r²SCAN+rVV10 can choose the wrong magnetic order, or give one to a crystal that really has none."], "caution": "Some of these results are doubtful; see the notes after them.", "values": {"electron_mass_mₑ": 43, "electron_masses_by_direction_mₑ": {"at 8° from b": 27, "at 16° from [1−11]": "over 50", "at 8° from [10−1]": "over 50"}, "electron_mass_within_layers_mₑ": 36, "electron_density_of_states_mass_mₑ": 13, "effective_density_of_conduction_states_at_300_K_per_cm3": 1.2e+21, "conduction_bottom_at": "zone-boundary point k = (0, 0.5, 0.5)", "distance_to_the_next_conduction_band_of_its_spin_eV": 0.0, "distance_to_the_conduction_bottom_of_the_other_spin_eV": 0.0, "hole_mass_mₑ": 8.5, "hole_masses_by_direction_mₑ": {"at 10° from b": 3.6, "at 19° from the normal to the bc plane": 16, "normal to the ab plane": "over 50"}, "hole_mass_within_layers_mₑ": 6.3, "hole_density_of_states_mass_mₑ": 5.4, "effective_density_of_valence_states_at_300_K_per_cm3": 3.2e+20, "valence_top_at": "zone-boundary point k = (0.5, 0.5, 0)", "distance_to_the_next_valence_band_of_its_spin_eV": 0.08, "distance_to_the_valence_top_of_the_other_spin_eV": 0.02}, "structure": {"cell": {"a": 9.112, "b": 9.717, "c": 11.637, "alpha": 72.34, "beta": 69.34, "gamma": 69.78}, "sites": [["V", "2i", 0.1021, 0.0034, 0.1122], ["V", "2i", 0.3953, 0.4976, 0.3889], ["P", "2i", 0.0027, 0.257, 0.8937], ["P", "2i", 0.2594, 0.4286, 0.2228], ["P", "2i", 0.2761, 0.0659, 0.2523], ["P", "2i", 0.3744, 0.7677, 0.4789], ["S", "2i", 0.0263, 0.1788, 0.7432], ["S", "2i", 0.0363, 0.1344, 0.2849], ["S", "2i", 0.0747, 0.5069, 0.1284], ["S", "2i", 0.1547, 0.8464, 0.9587], ["S", "2i", 0.1739, 0.3904, 0.408], ["S", "2i", 0.1962, 0.7069, 0.456], ["S", "2i", 0.2062, 0.2066, 0.9434], ["S", "2i", 0.3591, 0.999, 0.4155], ["S", "2i", 0.3679, 0.9133, 0.1431], ["S", "2i", 0.3809, 0.7335, 0.6552], ["S", "2i", 0.4006, 0.2339, 0.1472], ["S", "2i", 0.4164, 0.5551, 0.1672], ["S", "2i", 0.4126, 0.3674, 0.612]], "relaxed_in": "r²SCAN+rVV10", "starting_structure": "a measured one from the Crystallography Open Database"}, "ground_state": {"method": "r²SCAN+rVV10", "program": "dft", "energy_above_hull_meV_per_atom": 0, "magnetic_order": "ferrimagnetic"}, "notes_on_the_results": {"notes": ["Electrons, whose edge lies at the zone-boundary point k = (0, 0.5, 0.5): 26.7 mₑ at 8° from b, 52 at 16° from [1−11] and 79 at 8° from [10−1], with a harmonic mean of 43.1. Within the layers the mass runs from 26.8 mₑ at 6° from b to 53 at 4° from [1−11], with a harmonic mean of 35.5, or 34.9 with the heavier counted as 50. Their density-of-states mass, that of one band with both spins which would hold as many carriers as all their valleys do, is 13.0 mₑ. At the edge's own wavevector, the next band of its spin lies 0.04 eV higher. Among the states within 0.1 eV of the edge, that vertical distance falls to zero. The other spin's edge lies at about the same level.", "Holes, whose edge lies at the zone-boundary point k = (0.5, 0.5, 0): 3.56 mₑ at 10° from b, 15.6 at 19° from the normal to the bc plane and 150 normal to the ab plane, with a harmonic mean of 8.52. Within the layers the mass runs from 3.59 mₑ at 7° from b to 25.8 at 4° from [1−11], with a harmonic mean of 6.31. Their density-of-states mass, that of one band with both spins which would hold as many carriers as all their valleys do, is 5.44 mₑ. At the edge's own wavevector, the next band of its spin lies 0.20 eV lower. Among the states within 0.1 eV of the edge, that vertical distance falls to about 0.08 eV. The other spin's edge lies about 0.02 eV lower.", "HSE06 puts the conduction bottom at Γ, so the electrons' masses may differ from these.", "HSE06 puts the valence top at Γ, so the holes' masses may differ from these.", "The gap of these bands, 0.81 eV, is well under HSE06's, 2.38, but HSE06 can overstate the gaps of such compounds, so either may be the nearer.", "The remaining notes are on the crystal's structure and ground state.", "Its opposed V moments are equal, as in an antiferromagnet, and it counts as ferrimagnetic only because no symmetry relates their sites."]}, "run_times": {"this_property": ["r²SCAN+rVV10 single point with band energies, 4 runs (38 atoms, 48 k-points, spin-polarised): from 65 s (bands at 31 k-points) to 3.5 min (bands at 320 k-points) on 16 vCPUs (AMD EPYC), summing to 10 min.", "BoltzTraP2, band interpolation and Boltzmann transport (38 atoms, 10 bands, 228 irreducible k-points): 2 s on 4 vCPUs (AMD EPYC).", "Together these used 2.8 vCPU-hours."]}}